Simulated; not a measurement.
{"formula": "Al2MoO6", "space_group": "P4_2/mnm", "property": "point defect", "of": {"defect": "interstitial Al"}, "method": {"name": "DD-RSH-CAM supercell at one k-point, with the atoms held where r²SCAN left them after a search in PBEsol, and corrected for its size", "program": "VASP 6.6.1, with our DFT code for the band gap and the permittivities, and pydefect 0.10.1 for the correction"}, "notes": ["Charges from +3 to +1 were calculated, in a supercell of 90 atoms whose images lie 9.7 Å apart. There, at one mean-value k-point, away from Γ, VASP relaxed six defect structures with PBEsol, and then, with r²SCAN, the best at each charge that the defect held. A relaxation stops, often at its first step in the second functional, once it is predicted to gain under 4 meV more in the first or 8 meV in the second, and that gain is counted. One that runs out of steps may have up to 50 meV left. The size correction (after Kumagai and Oba) uses a static permittivity of 25.", "Each charge's spin was chosen at a k-point that splits degenerate levels, and in PBEsol unless another came close there, so a higher one may be the true one. Only its likeliest places were calculated, so a lower one may have been missed. Only the nearest neighbours are listed, so longer bonds may be left out.", "The remaining notes are on the crystal's structure and ground state.", "The gap in r²SCAN is typically 20 to 30% too narrow, by our tests."], "caution": "Some of these results are doubtful; see the notes after them.", "structure": {"cell": {"a": 4.487, "c": 8.572}, "sites": [["Al", "4e", 0, 0, 0.336], ["Mo", "2a", 0, 0, 0], ["O", "4f", 0.305, 0.305, 0], ["O", "8j", 0.3019, 0.3019, 0.3338]], "relaxed_in": "r²SCAN", "starting_structure": "a calculated one from the Alexandria database"}, "values": {"host_band_gap_eV": 3.05, "stable_charges": null, "transition_levels": [{"charges": "+3/+2", "above_valence_band_eV": 2.01, "below_conduction_band_eV": 1.04}, {"charges": "+2/+1", "above_valence_band_eV": null, "below_conduction_band_eV": null}, {"charges": "+1/0", "above_valence_band_eV": null, "below_conduction_band_eV": null}]}, "ground_state": {"method": "r²SCAN", "program": "our DFT code", "energy_above_hull_meV_per_atom": 60, "magnetic_order": "none"}, "notes_on_the_results": {"notes": ["VASP then ran DD-RSH-CAM on two of the defect's structures and on the perfect cell, with the atoms held. Those are the states that were stable in r²SCAN or might become so, and the hybrid hasn't tested any other charge. The valence-band top is the perfect cell's highest level, moved by r²SCAN's step from its k-point to the true top, and the gap of 3.0 eV is DD-RSH-CAM's by our DFT code. DD-RSH-CAM's share of exact exchange falls from 100% at short range to 19% at long range, which is the inverse of the crystal's electronic permittivity, and is half way between at 0.3 Å. Where a band edge is made of d levels whose shell isn't full, DD-RSH-CAM's gap can be far too wide: by 1 to 3 eV in the monoxides from MnO to NiO (Liu et al., 2020, J. Phys.: Condens. Matter 32, 015502). In our tests it is 0.7 eV too wide in TiO₂, whose shell is empty, and in LiCoO₂, whose cobalt has no moment, it is 6.5 eV where HSE06 gives 4.2.", "As the Fermi level rises through the gap, the defect's charge seems to go from +3 to +2, then +1, then 0. (+3/+2) lies 2.01 eV above the valence-band top and 1.04 eV below the conduction-band bottom. (+2/+1) isn't settled: at a charge of +1, a further electron may well be held like the one before it, but this method can't show by how much. (+1/0) isn't settled: at a charge of +1, a further electron may well be held like the one before it, but this method can't show by how much. It isn't known whether the defect can turn negative.", "Counting from the valence-band top, the study from r²SCAN's energies, in HSE06's gap of 2.2 eV, has (+3/+2) at 1.49 eV; (+2/+1) not settled; (+1/0) not settled. That puts (+3/+2) 0.72 eV below HSE06's conduction-band bottom. That study's energy at a charge of +2 isn't plain r²SCAN's, whose self-interaction tends to spread a carrier. The trapped electron's energy is taken from its orbital, as calculated in the same structure without that carrier. Not all of that study's levels are settled.", "At a charge of +3, it has 6 O at 1.75 to 1.94 Å. At a charge of +2, with one unpaired electron and 89% of the atoms' spin on one Mo, it has 6 O at 1.75 to 1.95 Å.", "At a charge of +2, DD-RSH-CAM leaves a force of 0.8 eV/Å, net of any in the perfect cell, on an atom, so that state might gain up to some tenths of an eV by relaxing. With self-interaction taken out, the study in r²SCAN traps an electron 0.72 eV from the conduction-band bottom, at a charge of +2. Methods can differ by half an eV or more on such a carrier, even on one structure."], "on_the_method": {"known_error": "This sort of defect wasn't checked systematically, but donors' levels deeper than 0.1 eV were 0.4 eV from measured ones on average, and anion vacancies' 0.2 eV."}}, "run_times": {"this_property": ["Our DFT code, r²SCAN DFPT permittivity and Born charges with their ground state (18 atoms, 128 k-points, further k-points of its own for the field's response): 22 s on 16 vCPUs (AMD EPYC).", "Our DFT code, RPA@r²SCAN dielectric matrix at one q-point with its ground state (18 atoms, 4 k-points, 720 empty bands, 150 eV screening cutoff): 11 s on 16 vCPUs (AMD EPYC).", "Our DFT code, DD-RSH-CAM single point (18 atoms, 108 k-points): 41 s on 16 vCPUs (AMD EPYC).", "Our DFT code, r²SCAN single point (18 atoms, 75 k-points): 9 s on 4 vCPUs (AMD EPYC).", "Our DFT code, HSE06 single point (18 atoms, 108 k-points): 31 s on 16 vCPUs (AMD EPYC).", "Our DFT code, r²SCAN single point with band energies (18 atoms, 128 k-points, bands at 4 k-points): 13 s on 4 vCPUs (Intel Xeon Platinum 8375C).", "Our DFT code, r²SCAN DFPT Γ-point phonons, permittivity and Born charges with their ground state (18 atoms, 128 k-points, further k-points of its own for the field's response): 5 s on one H100 GPU.", "pydefect, finite-size charge corrections, 12 runs: 2 to 3 s each on 4 vCPUs (AMD EPYC), summing to 29 s.", "Its runs, timed or not, include those on the perfect crystal, and the semilocal search for the defect's structures."]}}